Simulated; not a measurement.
{"material": "amorphous Al₁O₀.₃₃N₀.₇₈ on InAs", "family": "amorphous insulators on silicon, germanium and other cubic channels", "design": {"channel": "InAs", "host": "Al", "guest": null, "share": 0.2, "nitrogen": 0.7}, "what": "one periodic stack of amorphous Al₁O₀.₃₃N₀.₇₈ and InAs(001), with two interfaces", "formula": "Al99In48As40N83O36", "method": "A stack is periodic, with two abrupt interfaces on InAs(001), and has no native oxide, interlayer, hydrogen or fixed charge. Both of the channel's faces end in In. The insulator has just enough extra anions to take the electrons of the faces' cut bonds. The insulator was melted and quenched between the faces by the learned potential PET-MAD, with every mass set to 25 u, under restraints that keep the channel whole, its back bonds free of anions, the anions apart and the film unpolarised. Then r²SCAN relaxed it for up to about eight steps at one k-point, with the channel's inner planes held, and lined up the two sides by the potentials at their atoms. The insulator's edges are medians over 6 cells of the glass alone, which PET-MAD quenched and r²SCAN relaxed. They are from PBE0 with 1/ε∞ of exact exchange, in one snapshot of PET-MAD's zero-point and 300 K vibrations. The channel's edges are HSE06's at r²SCAN's lattice, with the valence edge raised as spin–orbit coupling raises r²SCAN's. The code is our DFT code, but for the channel's lattice and spin–orbit shift and the glass's ε∞, which are VASP's.", "check_against_measurements": {"summary": "This method failed its check, against internal photoemission from one group on 12 channels and photoemission from seven groups on silicon. Between channels, a change in the insulator's conduction edge over the channel's valence edge was 0.68 eV off (root mean square), where 0.5 was allowed and predicting no change gives 0.70. A change of insulator was 0.69 eV off for electrons, against 0.64, and 0.87 for holes, against 0.92. Without silica, both were about twice as far off as predicting no change. Against internal photoemission, the conduction edges of insulators other than silica lay 0.5 eV too low on silicon, on average, and 0.5 eV too high on germanium. Barriers for holes were 0.7 eV too high on average, and Al₂O₃'s and HfO₂'s on silicon 0.9 to 2.3 eV too high. Nine of the alloy channels weren't compared, SiGe among them. The channel's gap, which the barrier for electrons subtracts, is unchecked, as are the density, the permittivity and the bonds.", "properties": {}}, "caveats": ["The potential feels no long-range field, and it sets where the ions near the interface end up, and so the interface's dipole. Melting eight pairs again in r²SCAN moved their mean barriers by up to 0.7 eV, and the standard errors leave that out.", "A stack has a gap if r²SCAN gives it over 0.3 eV at its one k-point. The others are averaged in, and the mean is unsound if they are the majority.", "By our own rule, a cell is partly crystallised if its cations' strongest Bragg peak is over half a perfect crystal's. Glassy ones have 0.15 to 0.4 of it, and some lie between.", "The hybrid's gaps of these glasses can miss those of real films by about 2 eV either way. Silica's is 9.9 eV against a measured 8.9 (Afanas'ev and Stesmans, 2000)."], "this_stack": {"electron_barrier_ev": 2.667, "hole_barrier_ev": 1.46, "r2scan_gap_at_one_k_point_ev": 0.836}, "mean_of_all_stacks": {"electron_barrier_ev": 2.73, "hole_barrier_ev": 1.398, "percent_with_a_gap": 70.0}, "partly_crystallised": false, "strongest_bragg_peak_of_the_cations": 0.175, "mean_atom_of_the_channel_faces": {"bonds_to_insulator_anions": 2.125, "bonds_to_insulator_cations": 1.0, "bonds_along_the_face": 0.0, "share_with_under_four_bonds": 0.125}, "largest_force_left_ev_angstrom": 0.111, "quench_ps": 13.8, "structure_from_learned_potential": {"lattice_angstrom": [[12.219, 0.0, 0.0], [0.0, 12.219, 0.0], [0.0, 0.0, 34.867]], "sites_fractional": [["In", 0.964, 0.9767, 0.4428], ["In", 0.2206, 0.2447, 0.4303], ["In", 0.01, 0.5277, 0.4389], ["In", 0.2657, 0.7544, 0.4245], ["In", 0.4697, 0.9952, 0.4291], ["In", 0.7105, 0.2135, 0.4387], ["In", 0.5091, 0.478, 0.458], ["In", 0.721, 0.7633, 0.4369], ["As", 0.1153, 0.3915, 0.3905], ["As", 0.3583, 0.1337, 0.3892], ["As", 0.1163, 0.8848, 0.3939], ["As", 0.3895, 0.6034, 0.3953], ["As", 0.6212, 0.377, 0.4004], ["As", 0.8682, 0.1228, 0.3966], ["As", 0.6143, 0.8829, 0.3886], ["As", 0.8639, 0.6372, 0.3987], ["In", 0.9982, 0.2507, 0.3505], ["In", 0.2423, 0.9966, 0.3478], ["In", 0.9986, 0.7518, 0.3509], ["In", 0.2542, 0.5033, 0.3491], ["In", 0.5012, 0.2566, 0.3508], ["In", 0.7523, 0.0014, 0.3485], ["In", 0.4932, 0.7399, 0.3495], ["In", 0.748, 0.5002, 0.3526], ["As", 0.125, 0.125, 0.3066], ["As", 0.375, 0.375, 0.3066], ["As", 0.125, 0.625, 0.3066], ["As", 0.375, 0.875, 0.3066], ["As", 0.625, 0.125, 0.3066], ["As", 0.875, 0.375, 0.3066], ["As", 0.625, 0.625, 0.3066], ["As", 0.875, 0.875, 0.3066], ["In", 0.0, 0.0, 0.2628], ["In", 0.25, 0.25, 0.2628], ["In", 0.0, 0.5, 0.2628], ["In", 0.25, 0.75, 0.2628], ["In", 0.5, 0.0, 0.2628], ["In", 0.75, 0.25, 0.2628], ["In", 0.5, 0.5, 0.2628], ["In", 0.75, 0.75, 0.2628], ["As", 0.125, 0.375, 0.219], ["As", 0.375, 0.125, 0.219], ["As", 0.125, 0.875, 0.219], ["As", 0.375, 0.625, 0.219], ["As", 0.625, 0.375, 0.219], ["As", 0.875, 0.125, 0.219], ["As", 0.625, 0.875, 0.219], ["As", 0.875, 0.625, 0.219], ["In", 0.0, 0.25, 0.1752], ["In", 0.25, 0.0, 0.1752], ["In", 0.0, 0.75, 0.1752], ["In", 0.25, 0.5, 0.1752], ["In", 0.5, 0.25, 0.1752], ["In", 0.75, 0.0, 0.1752], ["In", 0.5, 0.75, 0.1752], ["In", 0.75, 0.5, 0.1752], ["As", 0.125, 0.125, 0.1314], ["As", 0.375, 0.375, 0.1314], ["As", 0.125, 0.625, 0.1314], ["As", 0.375, 0.875, 0.1314], ["As", 0.625, 0.125, 0.1314], ["As", 0.875, 0.375, 0.1314], ["As", 0.625, 0.625, 0.1314], ["As", 0.875, 0.875, 0.1314], ["In", 0.0018, 0.004, 0.0888], ["In", 0.2444, 0.2553, 0.0836], ["In", 0.996, 0.5079, 0.0853], ["In", 0.2506, 0.7464, 0.0884], ["In", 0.5005, 0.0054, 0.0864], ["In", 0.7402, 0.2598, 0.0874], ["In", 0.4948, 0.5049, 0.0882], ["In", 0.7527, 0.7467, 0.0886], ["As", 0.1238, 0.3907, 0.0352], ["As", 0.3895, 0.1443, 0.0419], ["As", 0.1422, 0.8924, 0.0462], ["As", 0.3698, 0.6234, 0.0434], ["As", 0.6346, 0.4065, 0.0444], ["As", 0.8883, 0.1461, 0.0491], ["As", 0.6296, 0.8719, 0.045], ["As", 0.9037, 0.667, 0.0438], ["In", 0.9465, 0.3058, 0.0001], ["In", 0.3089, 0.9739, 0.0051], ["In", 0.0629, 0.8112, 0.9846], ["In", 0.2487, 0.5233, 0.9874], ["In", 0.534, 0.2685, 0.9988], ["In", 0.7657, 0.0085, 0.0118], ["In", 0.4561, 0.7938, 0.0071], ["In", 0.7643, 0.5579, 0.0049], ["O", 0.0979, 0.5732, 0.6101], ["Al", 0.7137, 0.283, 0.7164], ["Al", 0.373, 0.3297, 0.637], ["N", 0.3259, 0.2377, 0.8261], ["N", 0.4234, 0.8384, 0.7262], ["O", 0.2254, 0.4082, 0.9327], ["Al", 0.0898, 0.9813, 0.7151], ["Al", 0.5761, 0.4116, 0.6047], ["N", 0.2911, 0.0438, 0.5994], ["Al", 0.7211, 0.5965, 0.9009], ["N", 0.4508, 0.6662, 0.6384], ["N", 0.6383, 0.7467, 0.7413], ["N", 0.5497, 0.6746, 0.5666], ["N", 0.0129, 0.4509, 0.49], ["Al", 0.5201, 0.6255, 0.9376], ["Al", 0.7323, 0.0398, 0.7126], ["N", 0.2346, 0.0175, 0.523], ["O", 0.4377, 0.5939, 0.7098], ["Al", 0.3465, 0.1233, 0.64], ["O", 0.688, 0.7324, 0.6328], ["O", 0.2149, 0.4675, 0.6958], ["Al", 0.0696, 0.3652, 0.7353], ["N", 0.9882, 0.3064, 0.7779], ["Al", 0.5487, 0.9917, 0.6471], ["N", 0.8346, 0.6662, 0.8738], ["N", 0.251, 0.7527, 0.5106], ["Al", 0.0536, 0.639, 0.9315], ["N", 0.5564, 0.2597, 0.7953], ["N", 0.3897, 0.5424, 0.9413], ["O", 0.5695, 0.1096, 0.4573], ["Al", 0.0848, 0.1887, 0.7746], ["N", 0.2862, 0.7845, 0.8915], ["Al", 0.7096, 0.4169, 0.9457], ["Al", 0.5876, 0.6131, 0.7263], ["N", 0.5051, 0.9029, 0.8785], ["Al", 0.9265, 0.0157, 0.6531], ["N", 0.8597, 0.7987, 0.5438], ["Al", 0.4216, 0.1091, 0.9442], ["Al", 0.8031, 0.7274, 0.8277], ["N", 0.4441, 0.7571, 0.948], ["O", 0.6375, 0.5635, 0.6833], ["Al", 0.6868, 0.1371, 0.9553], ["Al", 0.9995, 0.6275, 0.6386], ["N", 0.8864, 0.7146, 0.784], ["Al", 0.1978, 0.221, 0.8529], ["Al", 0.379, 0.3673, 0.5297], ["N", 0.1191, 0.401, 0.5532], ["Al", 0.1488, 0.3907, 0.501], ["N", 0.636, 0.3004, 0.5722], ["Al", 0.9131, 0.86, 0.59], ["Al", 0.9053, 0.4305, 0.9252], ["Al", 0.7383, 0.5994, 0.6482], ["O", 0.7778, 0.2766, 0.8281], ["Al", 0.4305, 0.8802, 0.7797], ["Al", 0.4646, 0.2702, 0.8402], ["Al", 0.9073, 0.7699, 0.904], ["O", 0.6489, 0.1375, 0.0052], ["N", 0.0967, 0.1572, 0.5659], ["Al", 0.0219, 0.4045, 0.82], ["N", 0.1904, 0.2721, 0.748], ["N", 0.9947, 0.5084, 0.7309], ["Al", 0.9509, 0.9051, 0.5186], ["N", 0.0682, 0.9318, 0.9383], ["N", 0.3819, 0.8641, 0.4557], ["Al", 0.3083, 0.8938, 0.5036], ["Al", 0.1503, 0.8181, 0.6471], ["O", 0.9543, 0.1503, 0.6317], ["N", 0.6435, 0.1573, 0.7234], ["N", 0.4611, 0.3817, 0.8803], ["Al", 0.5833, 0.3971, 0.5326], ["N", 0.825, 0.9507, 0.4881], ["Al", 0.5242, 0.9499, 0.5581], ["Al", 0.1915, 0.4941, 0.587], ["Al", 0.5372, 0.4979, 0.8647], ["Al", 0.3874, 0.7358, 0.6839], ["Al", 0.9826, 0.803, 0.6961], ["N", 0.7281, 0.2063, 0.5006], ["N", 0.1688, 0.1713, 0.9021], ["O", 0.0673, 0.686, 0.5379], ["Al", 0.8412, 0.3423, 0.7846], ["Al", 0.5898, 0.7041, 0.7889], ["N", 0.8673, 0.0841, 0.6955], ["Al", 0.1979, 0.7237, 0.5623], ["Al", 0.7694, 0.4137, 0.8477], ["Al", 0.7388, 0.8544, 0.5182], ["Al", 0.1821, 0.2816, 0.5758], ["N", 0.6512, 0.2853, 0.9454], ["N", 0.2885, 0.6003, 0.5666], ["Al", 0.312, 0.6806, 0.9311], ["N", 0.5723, 0.6348, 0.8826], ["O", 0.4457, 0.8751, 0.5248], ["Al", 0.3386, 0.1065, 0.552], ["Al", 0.5289, 0.1373, 0.7574], ["Al", 0.6764, 0.9422, 0.798], ["O", 0.0282, 0.085, 0.7457], ["N", 0.0455, 0.9251, 0.666], ["N", 0.8388, 0.7675, 0.6928], ["N", 0.9513, 0.087, 0.8792], ["N", 0.8805, 0.5312, 0.6471], ["O", 0.8196, 0.3212, 0.6838], ["Al", 0.2489, 0.8593, 0.8399], ["Al", 0.9237, 0.2158, 0.6766], ["O", 0.3874, 0.4144, 0.7605], ["N", 0.1531, 0.7844, 0.8096], ["Al", 0.3689, 0.3962, 0.9245], ["Al", 0.5495, 0.7793, 0.8563], ["N", 0.0791, 0.6972, 0.6768], ["Al", 0.178, 0.3462, 0.6656], ["N", 0.3231, 0.9961, 0.941], ["N", 0.4708, 0.4499, 0.5652], ["Al", 0.1371, 0.8332, 0.8991], ["N", 0.875, 0.4667, 0.8154], ["Al", 0.4828, 0.7814, 0.4858], ["O", 0.0369, 0.8535, 0.4831], ["N", 0.3753, 0.15, 0.7567], ["N", 0.4917, 0.411, 0.6477], ["Al", 0.9273, 0.0014, 0.9251], ["Al", 0.0174, 0.8241, 0.7918], ["N", 0.6609, 0.5691, 0.952], ["O", 0.227, 0.0263, 0.7146], ["O", 0.9379, 0.7174, 0.9518], ["Al", 0.9196, 0.4378, 0.6873], ["Al", 0.8502, 0.9983, 0.8533], ["Al", 0.542, 0.2527, 0.9119], ["O", 0.6484, 0.5038, 0.508], ["O", 0.6281, 0.0815, 0.6135], ["Al", 0.9914, 0.6027, 0.8619], ["O", 0.8935, 0.5418, 0.5613], ["N", 0.0171, 0.5135, 0.9062], ["N", 0.4196, 0.2611, 0.9467], ["Al", 0.3268, 0.2912, 0.7745], ["N", 0.1493, 0.1181, 0.8145], ["Al", 0.5507, 0.1797, 0.5861], ["Al", 0.7524, 0.8422, 0.659], ["Al", 0.4322, 0.593, 0.5834], ["Al", 0.3203, 0.6073, 0.5128], ["N", 0.0323, 0.3263, 0.6839], ["Al", 0.1113, 0.7334, 0.4916], ["N", 0.8195, 0.0588, 0.9559], ["N", 0.167, 0.9527, 0.8695], ["N", 0.8309, 0.1149, 0.5615], ["N", 0.7747, 0.9419, 0.756], ["Al", 0.1592, 0.9915, 0.5735], ["O", 0.856, 0.8999, 0.8941], ["Al", 0.9555, 0.1869, 0.5825], ["Al", 0.8388, 0.4587, 0.5996], ["N", 0.4254, 0.0363, 0.6709], ["Al", 0.6626, 0.1851, 0.829], ["N", 0.2865, 0.2355, 0.6708], ["N", 0.1765, 0.669, 0.9596], ["O", 0.5787, 0.5597, 0.7733], ["O", 0.4391, 0.2147, 0.6147], ["Al", 0.321, 0.5123, 0.7326], ["N", 0.0432, 0.7261, 0.8868], ["N", 0.555, 0.1781, 0.8662], ["N", 0.8869, 0.3327, 0.5721], ["N", 0.4959, 0.3224, 0.498], ["Al", 0.7925, 0.7884, 0.7422], ["O", 0.6346, 0.4511, 0.8317], ["N", 0.2243, 0.6111, 0.7497], ["Al", 0.1877, 0.0308, 0.916], ["Al", 0.2991, 0.0939, 0.801], ["Al", 0.0613, 0.0253, 0.8428], ["N", 0.0144, 0.8732, 0.7417], ["O", 0.2883, 0.4596, 0.5016], ["N", 0.6723, 0.7916, 0.8225], ["N", 0.0638, 0.5561, 0.816], ["Al", 0.1222, 0.1296, 0.5124], ["N", 0.5489, 0.9751, 0.7707], ["Al", 0.8347, 0.0919, 0.5078], ["N", 0.648, 0.9336, 0.6825], ["O", 0.9902, 0.3084, 0.929], ["Al", 0.3423, 0.9434, 0.6981], ["Al", 0.5921, 0.633, 0.5199], ["Al", 0.4003, 0.8736, 0.9147], ["N", 0.8443, 0.4243, 0.9737], ["Al", 0.2754, 0.1692, 0.7173], ["O", 0.3093, 0.2524, 0.5503], ["Al", 0.1232, 0.5876, 0.7115], ["Al", 0.5726, 0.8809, 0.7253], ["N", 0.0844, 0.3265, 0.8588], ["N", 0.1702, 0.2476, 0.4848], ["N", 0.1987, 0.8409, 0.5949], ["Al", 0.9368, 0.6763, 0.5582], ["O", 0.3301, 0.9489, 0.8078], ["N", 0.4945, 0.1005, 0.5442], ["Al", 0.9745, 0.4301, 0.54], ["Al", 0.9405, 0.5681, 0.7794], ["Al", 0.9201, 0.988, 0.7602], ["N", 0.4576, 0.6272, 0.4906], ["Al", 0.109, 0.3921, 0.9062], ["O", 0.67, 0.9373, 0.5537], ["N", 0.9499, 0.9516, 0.8143], ["O", 0.0144, 0.9396, 0.5646], ["N", 0.7073, 0.036, 0.8395], ["N", 0.7741, 0.4489, 0.8978], ["O", 0.6987, 0.495, 0.6111], ["Al", 0.4979, 0.5461, 0.664], ["Al", 0.3356, 0.9004, 0.6163], ["Al", 0.169, 0.6467, 0.7948], ["N", 0.563, 0.078, 0.9321], ["N", 0.6414, 0.7629, 0.4914], ["N", 0.8259, 0.9361, 0.6227], ["N", 0.2904, 0.838, 0.6648], ["Al", 0.6065, 0.4044, 0.7824], ["Al", 0.7679, 0.2541, 0.5515], ["N", 0.7291, 0.3832, 0.7533], ["Al", 0.0255, 0.2081, 0.893], ["O", 0.9506, 0.7304, 0.6069], ["Al", 0.5534, 0.7514, 0.6101], ["O", 0.1308, 0.6534, 0.4509], ["Al", 0.5807, 0.0319, 0.8811], ["N", 0.237, 0.3737, 0.6168], ["Al", 0.5612, 0.1791, 0.5014], ["N", 0.4934, 0.894, 0.6076], ["O", 0.9882, 0.0788, 0.4963], ["O", 0.4667, 0.7595, 0.8093], ["Al", 0.7437, 0.0211, 0.5892]]}, "structure_after_r2scan": {"lattice_angstrom": [[12.219, 0.0, 0.0], [0.0, 12.219, 0.0], [0.0, 0.0, 34.867]], "sites_fractional": [["In", 0.9709, 0.9551, 0.4418], ["In", 0.2178, 0.2253, 0.4304], ["In", 0.0061, 0.5083, 0.4393], ["In", 0.2653, 0.7328, 0.4255], ["In", 0.4671, 0.9734, 0.4292], ["In", 0.707, 0.1959, 0.4396], ["In", 0.5097, 0.4517, 0.46], ["In", 0.7352, 0.7781, 0.442], ["As", 0.1187, 0.3797, 0.391], ["As", 0.3611, 0.1209, 0.3903], ["As", 0.1216, 0.8709, 0.3942], ["As", 0.3927, 0.5912, 0.3942], ["As", 0.6227, 0.3652, 0.4012], ["As", 0.8709, 0.111, 0.3983], ["As", 0.6177, 0.8719, 0.3891], ["As", 0.8642, 0.6339, 0.4012], ["In", 0.9944, 0.2452, 0.3515], ["In", 0.2397, 0.9931, 0.348], ["In", 0.994, 0.745, 0.3517], ["In", 0.2509, 0.4997, 0.3493], ["In", 0.4979, 0.2516, 0.3516], ["In", 0.7495, 0.9985, 0.3495], ["In", 0.4901, 0.7353, 0.3502], ["In", 0.7471, 0.5003, 0.3542], ["As", 0.125, 0.125, 0.3066], ["As", 0.375, 0.375, 0.3066], ["As", 0.125, 0.625, 0.3066], ["As", 0.375, 0.875, 0.3066], ["As", 0.625, 0.125, 0.3066], ["As", 0.875, 0.375, 0.3066], ["As", 0.625, 0.625, 0.3066], ["As", 0.875, 0.875, 0.3066], ["In", 0.0, 0.0, 0.2628], ["In", 0.25, 0.25, 0.2628], ["In", 0.0, 0.5, 0.2628], ["In", 0.25, 0.75, 0.2628], ["In", 0.5, 0.0, 0.2628], ["In", 0.75, 0.25, 0.2628], ["In", 0.5, 0.5, 0.2628], ["In", 0.75, 0.75, 0.2628], ["As", 0.125, 0.375, 0.219], ["As", 0.375, 0.125, 0.219], ["As", 0.125, 0.875, 0.219], ["As", 0.375, 0.625, 0.219], ["As", 0.625, 0.375, 0.219], ["As", 0.875, 0.125, 0.219], ["As", 0.625, 0.875, 0.219], ["As", 0.875, 0.625, 0.219], ["In", 0.0, 0.25, 0.1752], ["In", 0.25, 0.0, 0.1752], ["In", 0.0, 0.75, 0.1752], ["In", 0.25, 0.5, 0.1752], ["In", 0.5, 0.25, 0.1752], ["In", 0.75, 0.0, 0.1752], ["In", 0.5, 0.75, 0.1752], ["In", 0.75, 0.5, 0.1752], ["As", 0.125, 0.125, 0.1314], ["As", 0.375, 0.375, 0.1314], ["As", 0.125, 0.625, 0.1314], ["As", 0.375, 0.875, 0.1314], ["As", 0.625, 0.125, 0.1314], ["As", 0.875, 0.375, 0.1314], ["As", 0.625, 0.625, 0.1314], ["As", 0.875, 0.875, 0.1314], ["In", 0.0091, 0.9966, 0.0895], ["In", 0.2459, 0.2517, 0.084], ["In", 0.0018, 0.5007, 0.0844], ["In", 0.2584, 0.7408, 0.0894], ["In", 0.5008, 0.0012, 0.087], ["In", 0.7435, 0.2562, 0.087], ["In", 0.5011, 0.4986, 0.0883], ["In", 0.7578, 0.7407, 0.0886], ["As", 0.1224, 0.3749, 0.0343], ["As", 0.3904, 0.1368, 0.0413], ["As", 0.1443, 0.8779, 0.0449], ["As", 0.3688, 0.6112, 0.0439], ["As", 0.6363, 0.3975, 0.0428], ["As", 0.8935, 0.138, 0.0508], ["As", 0.6321, 0.8686, 0.0451], ["As", 0.9064, 0.6586, 0.0429], ["In", 0.9471, 0.2793, 0.9963], ["In", 0.2814, 0.9888, 0.0023], ["In", 0.0612, 0.7849, 0.9854], ["In", 0.2506, 0.501, 0.9875], ["In", 0.5412, 0.2543, 0.9968], ["In", 0.7745, 0.0015, 0.0121], ["In", 0.4906, 0.7523, 0.0073], ["In", 0.7729, 0.542, 0.0033], ["O", 0.0905, 0.535, 0.6116], ["Al", 0.7127, 0.2527, 0.7165], ["Al", 0.3703, 0.299, 0.6371], ["N", 0.3258, 0.2093, 0.8262], ["N", 0.4223, 0.8079, 0.7267], ["O", 0.2274, 0.3847, 0.9325], ["Al", 0.0876, 0.9537, 0.7152], ["Al", 0.5727, 0.38, 0.6052], ["N", 0.2892, 0.0141, 0.5995], ["Al", 0.7252, 0.5753, 0.8999], ["N", 0.4474, 0.6346, 0.6392], ["N", 0.6387, 0.7173, 0.7415], ["N", 0.5452, 0.6445, 0.5672], ["N", 0.009, 0.4267, 0.4898], ["Al", 0.5231, 0.6016, 0.9363], ["Al", 0.7321, 0.0098, 0.713], ["N", 0.2323, 0.9898, 0.523], ["O", 0.436, 0.5639, 0.7106], ["Al", 0.3443, 0.0929, 0.6404], ["O", 0.6857, 0.7005, 0.6335], ["O", 0.2143, 0.4384, 0.6954], ["Al", 0.068, 0.3349, 0.7353], ["N", 0.9876, 0.2774, 0.7779], ["Al", 0.5472, 0.9613, 0.6477], ["N", 0.8399, 0.6437, 0.873], ["N", 0.2499, 0.7251, 0.5105], ["Al", 0.0565, 0.6146, 0.9319], ["N", 0.5572, 0.2318, 0.7957], ["N", 0.392, 0.5206, 0.9414], ["O", 0.5661, 0.0896, 0.4565], ["Al", 0.084, 0.1597, 0.775], ["N", 0.2901, 0.7615, 0.8932], ["Al", 0.7144, 0.3979, 0.9451], ["Al", 0.5858, 0.5836, 0.727], ["N", 0.5077, 0.8785, 0.8788], ["Al", 0.9245, 0.9851, 0.6535], ["N", 0.8595, 0.7712, 0.5441], ["Al", 0.4335, 0.0869, 0.9434], ["Al", 0.8066, 0.7042, 0.8271], ["N", 0.4475, 0.7355, 0.9498], ["O", 0.6348, 0.5324, 0.6841], ["Al", 0.6916, 0.1193, 0.9541], ["Al", 0.9958, 0.5979, 0.6392], ["N", 0.8881, 0.6867, 0.7835], ["Al", 0.1975, 0.1943, 0.8528], ["Al", 0.3756, 0.3389, 0.53], ["N", 0.1155, 0.3712, 0.5528], ["Al", 0.1436, 0.3628, 0.5007], ["N", 0.6328, 0.2696, 0.5722], ["Al", 0.9141, 0.8312, 0.5904], ["Al", 0.9092, 0.4098, 0.9243], ["Al", 0.734, 0.5665, 0.6483], ["O", 0.7782, 0.2501, 0.8286], ["Al", 0.4302, 0.8518, 0.78], ["Al", 0.4645, 0.2423, 0.8399], ["Al", 0.9098, 0.7457, 0.9044], ["O", 0.6572, 0.1275, 0.0046], ["N", 0.0938, 0.1274, 0.5659], ["Al", 0.0211, 0.3773, 0.8198], ["N", 0.189, 0.2422, 0.7479], ["N", 0.9945, 0.4786, 0.7306], ["Al", 0.9492, 0.8784, 0.5179], ["N", 0.0724, 0.9091, 0.9397], ["N", 0.3814, 0.8416, 0.4562], ["Al", 0.3074, 0.8668, 0.5042], ["Al", 0.1493, 0.7882, 0.6475], ["O", 0.9509, 0.1198, 0.6314], ["N", 0.6428, 0.1272, 0.7238], ["N", 0.4616, 0.3586, 0.8797], ["Al", 0.5799, 0.3689, 0.5335], ["N", 0.8157, 0.9153, 0.4857], ["Al", 0.5213, 0.9199, 0.559], ["Al", 0.1869, 0.4639, 0.5874], ["Al", 0.5394, 0.4741, 0.8642], ["Al", 0.3845, 0.7044, 0.6849], ["Al", 0.9827, 0.7743, 0.6966], ["N", 0.7241, 0.1761, 0.5007], ["N", 0.1696, 0.1478, 0.9025], ["O", 0.0661, 0.6574, 0.5381], ["Al", 0.841, 0.3142, 0.7845], ["Al", 0.5911, 0.6763, 0.7894], ["N", 0.8659, 0.055, 0.6954], ["Al", 0.1978, 0.6964, 0.5621], ["Al", 0.7726, 0.3883, 0.8476], ["Al", 0.7343, 0.8221, 0.5213], ["Al", 0.1788, 0.252, 0.5757], ["N", 0.6548, 0.2668, 0.9433], ["N", 0.2845, 0.5707, 0.5667], ["Al", 0.3139, 0.6591, 0.9328], ["N", 0.5743, 0.6108, 0.8822], ["O", 0.443, 0.8461, 0.5257], ["Al", 0.3364, 0.0777, 0.5523], ["Al", 0.5285, 0.1079, 0.758], ["Al", 0.6767, 0.916, 0.7983], ["O", 0.026, 0.0558, 0.7468], ["N", 0.0447, 0.8957, 0.6662], ["N", 0.8391, 0.7404, 0.6932], ["N", 0.954, 0.0613, 0.879], ["N", 0.8764, 0.5015, 0.6476], ["O", 0.8177, 0.2908, 0.6835], ["Al", 0.2499, 0.8322, 0.8407], ["Al", 0.9218, 0.186, 0.6763], ["O", 0.3829, 0.3857, 0.7607], ["N", 0.1551, 0.7557, 0.8103], ["Al", 0.3699, 0.3737, 0.9246], ["Al", 0.5511, 0.755, 0.8561], ["N", 0.078, 0.6681, 0.6767], ["Al", 0.1762, 0.3168, 0.6655], ["N", 0.3279, 0.9769, 0.9422], ["N", 0.4669, 0.4191, 0.566], ["Al", 0.141, 0.8095, 0.901], ["N", 0.8756, 0.4388, 0.8142], ["Al", 0.4817, 0.755, 0.486], ["O", 0.033, 0.8239, 0.4823], ["N", 0.3746, 0.1213, 0.757], ["N", 0.4894, 0.3795, 0.6484], ["Al", 0.9315, 0.9801, 0.9259], ["Al", 0.0198, 0.7954, 0.7921], ["N", 0.6652, 0.5506, 0.9511], ["O", 0.2255, 0.9967, 0.7148], ["O", 0.9385, 0.6905, 0.9519], ["Al", 0.9174, 0.4077, 0.6874], ["Al", 0.8508, 0.9722, 0.8544], ["Al", 0.5435, 0.2418, 0.9099], ["O", 0.6443, 0.4757, 0.5087], ["O", 0.626, 0.0521, 0.6141], ["Al", 0.998, 0.5809, 0.8619], ["O", 0.8899, 0.5129, 0.5616], ["N", 0.0229, 0.4898, 0.9057], ["N", 0.4249, 0.2385, 0.9459], ["Al", 0.3245, 0.2622, 0.7744], ["N", 0.1491, 0.0902, 0.815], ["Al", 0.5482, 0.1491, 0.5864], ["Al", 0.751, 0.8111, 0.6593], ["Al", 0.4283, 0.5627, 0.5844], ["Al", 0.3177, 0.5781, 0.513], ["N", 0.0305, 0.2965, 0.6838], ["Al", 0.1097, 0.7061, 0.4919], ["N", 0.8295, 0.0486, 0.9563], ["N", 0.1693, 0.927, 0.8701], ["N", 0.8277, 0.0834, 0.5608], ["N", 0.7757, 0.9136, 0.7565], ["Al", 0.1578, 0.9611, 0.574], ["O", 0.8578, 0.8768, 0.8965], ["Al", 0.9524, 0.1563, 0.5822], ["Al", 0.8364, 0.4283, 0.5999], ["N", 0.4229, 0.0052, 0.671], ["Al", 0.6627, 0.1589, 0.8298], ["N", 0.2841, 0.2053, 0.6708], ["N", 0.178, 0.6471, 0.9605], ["O", 0.5774, 0.5308, 0.7741], ["O", 0.436, 0.1844, 0.6146], ["Al", 0.3183, 0.4828, 0.7325], ["N", 0.047, 0.7035, 0.8879], ["N", 0.5552, 0.153, 0.8676], ["N", 0.884, 0.3024, 0.5718], ["N", 0.493, 0.2956, 0.4982], ["Al", 0.7923, 0.7602, 0.7425], ["O", 0.6374, 0.4249, 0.8322], ["N", 0.2235, 0.5851, 0.7487], ["Al", 0.1907, 0.0078, 0.9155], ["Al", 0.2986, 0.0656, 0.8011], ["Al", 0.0619, 0.9969, 0.8432], ["N", 0.0156, 0.8449, 0.7422], ["O", 0.2849, 0.43, 0.5013], ["N", 0.6741, 0.7654, 0.8223], ["N", 0.0655, 0.5288, 0.8158], ["Al", 0.1186, 0.0991, 0.5129], ["N", 0.5488, 0.9459, 0.7709], ["Al", 0.8254, 0.0587, 0.507], ["N", 0.6472, 0.9034, 0.6829], ["O", 0.9912, 0.2848, 0.9289], ["Al", 0.3403, 0.9126, 0.6987], ["Al", 0.5892, 0.6062, 0.5205], ["Al", 0.4049, 0.8505, 0.9156], ["N", 0.849, 0.4063, 0.9729], ["Al", 0.2747, 0.1393, 0.7175], ["O", 0.3052, 0.2227, 0.5493], ["Al", 0.1219, 0.5576, 0.711], ["Al", 0.5713, 0.8511, 0.7257], ["N", 0.0843, 0.3, 0.8587], ["N", 0.1576, 0.2182, 0.4838], ["N", 0.198, 0.8121, 0.5953], ["Al", 0.9356, 0.6472, 0.5585], ["O", 0.3301, 0.9212, 0.8082], ["N", 0.4922, 0.0707, 0.5442], ["Al", 0.971, 0.4021, 0.54], ["Al", 0.9415, 0.5403, 0.7792], ["Al", 0.9206, 0.9576, 0.7616], ["N", 0.4548, 0.6, 0.4904], ["Al", 0.112, 0.3666, 0.9057], ["O", 0.6675, 0.9085, 0.5551], ["N", 0.9496, 0.9207, 0.8156], ["O", 0.0146, 0.9091, 0.5643], ["N", 0.7081, 0.0101, 0.8402], ["N", 0.7788, 0.4289, 0.8972], ["O", 0.6955, 0.4628, 0.6114], ["Al", 0.4952, 0.5144, 0.6649], ["Al", 0.3343, 0.8713, 0.6171], ["Al", 0.1708, 0.6191, 0.7943], ["N", 0.5722, 0.0469, 0.9339], ["N", 0.638, 0.7371, 0.4924], ["N", 0.8245, 0.9055, 0.6231], ["N", 0.2895, 0.8071, 0.6652], ["Al", 0.6084, 0.3759, 0.7832], ["Al", 0.7648, 0.2237, 0.5514], ["N", 0.729, 0.3542, 0.753], ["Al", 0.0262, 0.1834, 0.8929], ["O", 0.9504, 0.7008, 0.607], ["Al", 0.55, 0.7201, 0.6109], ["O", 0.1312, 0.6301, 0.4504], ["Al", 0.5854, 0.0064, 0.8823], ["N", 0.235, 0.3426, 0.6163], ["Al", 0.5576, 0.1524, 0.5018], ["N", 0.4915, 0.8636, 0.6083], ["O", 0.9826, 0.0397, 0.4977], ["O", 0.4683, 0.732, 0.8098], ["Al", 0.7419, 0.9917, 0.5902]]}, "definitions": "The barrier for holes is the channel's valence edge less the insulator's, and that for electrons is the insulator's conduction edge less the channel's. By our own rule, the glass's valence edge passes over one filled level for every 20 anions, which in oxides usually puts it 0.2 to 0.7 eV under the highest, and with nitrogen can put it further. Its conduction edge passes over up to as many empty levels that are spread over fewer than ten atoms.", "run_times": ["r²SCAN and HSE06 on the channel's crystal in our DFT code (8 atoms): 52 s on 16 vCPUs (AMD EPYC).", "melt, quench and vibrations of the glass with PET-MAD, 6 runs (135 atoms): 2,981 to 3,969 s each on 4 vCPUs (AMD EPYC).", "r²SCAN relaxation of the glass in our DFT code, 6 runs (135 atoms): 101 to 313 s each on 16 vCPUs (AMD EPYC, Intel Xeon).", "levels of the glass in our DFT code, once with HSE06 and twice with dielectric-dependent PBE0, 6 runs (135 atoms): 125 to 267 s each on 16 vCPUs (AMD EPYC).", "melt and quench of the insulator on the channel with PET-MAD, 10 runs (306 atoms): 746 to 2,003 s each on 16 vCPUs (AMD EPYC, Intel Xeon).", "r²SCAN relaxation of the stack in our DFT code, 10 runs (306 atoms): 301 to 736 s each on 16 vCPUs (AMD EPYC, Intel Xeon)."]}